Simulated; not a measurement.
{"formula": "La6Ir2TeSe3", "space_group": "C2/m", "property": "surface energy and work function", "of": {"face": "(0 0 1)", "termination": "half a plane of Te, with La at 0.99 Å beneath it as cut"}, "method": {"name": "r²SCAN+rVV10 on a slab", "program": "dft", "known_error": "In our r²SCAN tests, work functions were 0.2 eV too low on average and up to 0.7 (37 faces of 16 crystals), and five elements' mean surface energies within 21% of measurement; compounds' are untested."}, "notes": ["The surface stress is rough: in our test on one face of a metal, it went from 0.8 to 1.9 N/m with the mesh and the thickness.", "The cut leaves half of one plane on each side, and a face that ends in a whole plane can have very different values.", "The slab is bare and stoichiometric. A learned potential (PET-OMat) chose its cut and starting positions, from which r²SCAN+rVV10 relaxed it. A reconstruction may have been missed, and no other thickness was tried.", "The values leave out spin–orbit coupling."], "structure": {"cell": {"a": 18.914, "b": 4.253, "c": 8.954, "beta": 104.97}, "sites": [["La", "4i", 0.1751, 0, 0.5732], ["La", "4i", 0.1755, 0, 0.1149], ["La", "4i", 0.485, 0, 0.7289], ["Ir", "4i", 0.3311, 0, 0.6643], ["Te", "2a", 0, 0, 0], ["Se", "2c", 0, 0, 0.5], ["Se", "4i", 0.3422, 0, 0.1606]], "relaxed_in": "r²SCAN+rVV10", "starting_structure": "a calculated one from the Alexandria database", "slab": {"atoms": 48, "thickness_A": 17.3, "surface_cell": {"a": 8.51, "b": 9.69, "gamma": 77.3}}}, "values": {"surface_energy_J_per_m2": 0.96, "work_function_eV": 3.6, "tensile_surface_stress_averaged_over_directions_N_per_m": 0.5, "outer_atoms_move_out_from_slab_middle_A": {"Te": 0.18}}, "ground_state": {"method": "r²SCAN+rVV10", "program": "dft", "energy_above_hull_meV_per_atom": 22, "magnetic_order": "none"}, "notes_on_the_results": {"notes": ["The cut breaks 9.9 La–Se (3.21 Å) and 7.5 La–Te (3.18 to 3.21 Å) bonds per nm², for the two new faces together.", "Another cut of this face gives 1.02 J/m², as the mean of its two sides."]}, "run_times": {"this_property": ["The learned potential PET-OMat, first guess at the structure, which DFT may not use (12 atoms): 11 s on 4 vCPUs (AMD EPYC).", "The learned potential PET-OMat, screening and relaxations of candidate slabs, 3 runs (at most 112 atoms): from 40 s (1 face) to 4.9 min (16 faces) on 16 vCPUs (AMD EPYC), summing to 6.4 min.", "r²SCAN+rVV10 relaxation in a fixed cell, 4 runs (cell with vacuum): from 2.1 min (24 atoms, 45 k-points, 5 steps) to 4.4 min (48 atoms, 20 k-points, 5 steps) on 16 vCPUs (Intel Xeon), summing to 12 min.", "r²SCAN+rVV10 single point, 8 runs: from 79 s (24 atoms, 91 k-points, cell with vacuum) to 4.4 min (48 atoms, 42 k-points, cell with vacuum) on 16 vCPUs, summing to 19 min.", "Together these used 10 vCPU-hours.", "These runs were for 4 cuts of its faces together."]}}